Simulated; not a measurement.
{"formula": "Hf4GaAlC2", "space_group": "P-6m2", "property": "electric field gradients and quadrupole couplings", "method": {"name": "r²SCAN", "program": "dft", "known_error": "In our tests on 74 crystals, 83 quadrupole couplings of various elements lay typically 10% from the measured ones, and within 25% four times in five, though small ones can be far off."}, "notes": ["The gradients are for atoms at rest. Vzz is the tensor's principal value of largest size. A coupling is the size of eQVzz/h, for the isotope's tabulated quadrupole moment Q (Stone, IAEA, INDC(NDS)-0833, 2021). A site's number counts its element's sites in the structure's order.", "Spin–orbit coupling is left out, which can move the gradients at and beside Hf. In our tests it moved some heavy elements' by next to nothing, and Bi's in Bi₂Se₃ by over half."], "caution": "Some of these results are doubtful; see the notes after them.", "structure": {"cell": {"a": 3.272, "c": 14.127}, "sites": [["Hf", "2g", 0, 0, 0.3352], ["Hf", "2h", "1/3", "2/3", 0.1586], ["Ga", "1a", 0, 0, 0], ["Al", "1d", "1/3", "2/3", 0.5], ["C", "2i", "2/3", "1/3", 0.2464]], "relaxed_in": "r²SCAN", "starting_structure": "a calculated one, made by putting other elements into a structure from the Materials Project or the Crystallography Open Database and relaxing it with the learned potential PET-OMat"}, "values": {"sites": {"Hf1": {"Vzz_1e21_V_per_m2": 8.8, "asymmetry": 0.0, "isotope": "177Hf", "quadrupole_coupling_size_MHz": 717, "highest_NQR_line_MHz": 154}, "Hf2": {"Vzz_1e21_V_per_m2": 7.9, "asymmetry": 0.0, "isotope": "177Hf", "quadrupole_coupling_size_MHz": 643, "highest_NQR_line_MHz": 138}, "Ga": {"Vzz_1e21_V_per_m2": -17.0, "asymmetry": 0.0, "isotope": "69Ga", "quadrupole_coupling_size_MHz": 70.5, "highest_NQR_line_MHz": 35.2}, "Al": {"Vzz_1e21_V_per_m2": -5.16, "asymmetry": 0.0, "Vzz_axis": "along c", "isotope": "27Al", "quadrupole_coupling_size_MHz": 18.3, "highest_NQR_line_MHz": 5.49}, "C": {"Vzz_1e21_V_per_m2": 0.31, "asymmetry": 0.0}}}, "ground_state": {"method": "r²SCAN", "program": "dft", "energy_above_hull_meV_per_atom": 27, "magnetic_order": "none"}, "notes_on_the_results": {"notes": ["By Löwdin's projections, Al's p orbital along the axis of Vzz holds 1.05 electrons, and the two across it 0.65 each on average. These counts move charge from anions to cations, so they compare only between sites with like neighbours, and to about 0.03 electron. In our tests such counts followed large changes of a gradient, but not always those of about 10%.", "At Hf1, Hf2, Ga and C, a coarser mesh of k-points may change the gradient by up to a quarter, or by 0.04 × 10²¹ V/m² where it is small."]}, "run_times": {"this_property": ["r²SCAN single point with electric field gradients (8 atoms, 3,750 k-points): 29 s on 16 vCPUs (AMD EPYC).", "r²SCAN single point with electric field gradients (8 atoms, 1,805 k-points): 49 s on 4 vCPUs (AMD EPYC).", "r²SCAN single point (8 atoms, 900 k-points): 45 s on 4 vCPUs (AMD EPYC).", "Together these used 14 vCPU-minutes."]}}